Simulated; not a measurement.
{"formula": "C10H15N3O2", "space_group": "P2/c", "property": "relaxed structure and formation energy", "method": {"name": "r²SCAN+rVV10", "program": "dft", "known_error": "On molecular and organic crystals with hydrogen in our tests, none with a Hubbard U, it put 14 formation energies 0.1 eV per atom below their measured enthalpies, and made volumes 5% too small, on average. Its competing phases and elements may have used any of our builds. Put on one zero, their energies agreed within 0.13 meV per atom in nine of ten, but about one magnetic run in fifty ended in another state."}, "notes": ["The hull is built from a list of measured and predicted phases of these elements, in the same method. Most of those were relaxed by a learned potential and then loosely by DFT, which in a few left the potential's cell as it was.", "The formation energy leaves out zero-point energy, which matters with so much hydrogen, and in our tests those of compounds rich in N–H bonds lay 0.06 to 0.19 eV per atom below their measured enthalpies.", "The cohesive energy is relative to free atoms, and not to free molecules.", "An organic compound can lie far above the hull and still keep, since its bonds change only over high barriers.", "The groups are judged by their atoms' distances, and leave out bonds to metals.", "A label such as C1 counts that element's sites, in the structure's order.", "The formation energy is relative to graphite, H₂ molecules, O₂ molecules and N₂ molecules.", "Our list of phases has no other structure of this formula, so none was compared."], "caution": "Some of these results are doubtful; see the notes after them.", "structure": {"cell": {"a": 4.988, "b": 9.024, "c": 11.368, "beta": 104.26}, "sites": [["C", "2e", 0, 0.0242, 0.25], ["C", "2e", 0, 0.714, 0.25], ["C", "4g", 0.1415, 0.05, 0.6775], ["C", "4g", 0.1439, 0.2057, 0.6736], ["C", "4g", 0.423, 0.1961, 0.5226], ["C", "4g", 0.4585, 0.3056, 0.052], ["H", "2e", 0, 0.1448, 0.25], ["H", "4g", 0.2508, -0.0113, 0.6223], ["H", "4g", 0.2673, 0.3861, 0.5976], ["H", "4g", 0.2784, 0.1209, 0.4628], ["H", "4g", 0.3132, 0.3812, -0.0062], ["H", "4g", 0.3454, 0.2484, 0.1092], ["H", "4g", 0.3775, 0.3699, 0.3884], ["H", "4g", 0.4123, 0.1274, 0.922], ["O", "4g", 0.1045, 0.4878, 0.1776], ["N", "2e", 0, 0.5588, 0.25], ["N", "4g", 0.2803, 0.2741, 0.6006]], "relaxed_in": "r²SCAN+rVV10", "before_relaxation": {"source": "a measured one from the Crystallography Open Database", "space_group": "P2/c", "cell": {"a": 5.043, "b": 9.256, "c": 11.506, "beta": 102.84}, "sites": [["C", "2e", 0, 0.0188, 0.25], ["C", "2e", 0, 0.7177, 0.25], ["C", "4g", 0.1407, 0.0535, 0.6778], ["C", "4g", 0.1441, 0.2048, 0.6738], ["C", "4g", 0.4211, 0.1956, 0.5219], ["C", "4g", 0.4632, 0.3024, 0.0531], ["H", "2e", 0, 0.12, 0.25], ["H", "4g", 0.239, 0.0036, 0.633], ["H", "4g", 0.2741, 0.363, 0.5981], ["H", "4g", 0.2909, 0.1303, 0.4689], ["H", "4g", 0.3365, 0.368, 0.0015], ["H", "4g", 0.3675, 0.254, 0.1045], ["H", "4g", 0.3962, 0.357, 0.3992], ["H", "4g", 0.4333, 0.1344, 0.9323], ["O", "4g", 0.1025, 0.4958, 0.1782], ["N", "2e", 0, 0.5648, 0.25], ["N", "4g", 0.2799, 0.2716, 0.6006]]}}, "values": {"formation_energy_eV_per_atom": -0.137, "energy_above_hull_meV_per_atom": 248, "cohesive_energy_eV_per_atom": 4.54, "band_gap_eV": 1.61, "gap_is_direct": true, "least_direct_gap_eV": 1.61, "density_g_per_cm3": 1.4, "volume_Å3_per_atom": 8.27, "magnetic_order": "none", "covalent_groups_of_non_metals_per_formula_unit": {"C10H15N3O2": 1}, "dimensions_of_bonding": 0, "is_polar": false, "nearest_neighbours_Å": {"H–N": 1.01, "C–H": 1.08, "O–N": 1.25, "C–N": 1.35}, "neighbours": {"C1 and C3": "1 H at 1.08 to 1.09 Å and 2 C at 1.38 to 1.41 Å (C–C–C 121 to 122°)", "C2 and C4": "1 N at 1.35 to 1.40 Å and 2 C at 1.41 to 1.45 Å", "C5": "2 H at 1.10 Å (107° apart), 1 N at 1.45 Å and 1 C at 1.51 Å (N–C–C 110°)", "C6": "3 H at 1.09 Å and 1 C at 1.51 Å", "H1, H2, H4, H5, H6, H7 and H8": "1 C at 1.08 to 1.10 Å", "H3": "1 N at 1.01 Å, facing 1 O at 1.77 Å (N–H···O 131°)", "O": "1 N at 1.25 Å", "N1": "2 O at 1.25 Å (118° apart) and 1 C at 1.40 Å", "N2": "1 H at 1.01 Å and 2 C at 1.35 and 1.45 Å (C–N–C 124°)"}, "lowest_mixture_of_other_formulas": [{"formula": "NH3·H2O", "space_group": "Pbca", "share_of_atoms": 0.467, "formation_energy_eV_per_atom": -0.675}, {"formula": "C", "share_of_atoms": 0.317}, {"formula": "NH3", "space_group": "P2_13", "share_of_atoms": 0.133, "formation_energy_eV_per_atom": -0.365, "structure_is_from": "the Materials Project"}, {"formula": "CH4", "space_group": "I-43m", "share_of_atoms": 0.083, "formation_energy_eV_per_atom": -0.258, "structure_is_from": "the Materials Project"}], "energy_above_that_mixture_meV_per_atom": 248}, "measured": ["Measured at 140 K: a = 5.043 Å, b = 9.256 Å, c = 11.506 Å and β = 102.84° (Walczak et al., Acta Crystallographica C, 2008; COD 2016609). The relaxed volume is 5.3% smaller. In the measured cell, the relaxed fractional coordinates put every atom but H within 0.08 Å of its measured place, and every H within 0.23 Å. A measured place of H is often rough, above all where it was found with X-rays, which hardly see H and put it too near the atom that it is bonded to."], "notes_on_the_results": {"notes": ["DFT reaches this structure both by itself and after a learned potential has taken the relaxation's first steps. No distortion of lower symmetry was looked for, except any that an order of spins or orbitals brings, so the crystal may be unstable against one.", "Its volume ends 5% smaller than in the measured structure from which it began. The calculation leaves out thermal and zero-point expansion.", "The strongest bonds, judged by their lengths, form separate C₁₀H₁₅O₂N₃ groups, and the shortest contact between those is H–H at 2.20 Å. Between atoms other than H it is C–O at 3.02 Å.", "No moments survive from a start with parallel spins.", "The band gap is direct, at the zone-boundary point k = (0.5, 0, 0). Here k is in the reciprocal axes of the conventional cell.", "In our tests on crystals of molecules, so narrow a gap in r²SCAN+rVV10 was typically 25 to 40% narrower than HSE06's, which may itself be too narrow."]}, "run_times": {"relaxation_and_ground_state": ["The learned potential PET-MAD, first guess at the structure, which DFT may not use (60 atoms): 34 s on 4 vCPUs (AMD EPYC).", "r²SCAN+rVV10 single point, 2 runs (60 atoms, 20 k-points, spin-polarised): 10 s each on 16 vCPUs (AMD EPYC).", "r²SCAN+rVV10 relaxation, 4 runs (60 atoms): from 10 s (16 k-points, 5 steps) to 25 s (20 k-points, 14 steps) on 16 vCPUs (AMD EPYC), summing to 72 s.", "r²SCAN+rVV10 single point with band energies, 2 runs (60 atoms, 20 k-points): 10 s (bands at 22 k-points) and 30 s (bands at 75 k-points) on 16 vCPUs (AMD EPYC).", "Together these used 37 vCPU-minutes."]}}